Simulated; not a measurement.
{"formula": "Fr2CoS2", "space_group": "Ibam", "property": "refractive index and optical absorption", "method": {"name": "r²SCAN+rVV10 by independent particles, moved to HSE06's gap, without excitons, local fields, phonons or spin–orbit coupling", "program": "dft", "known_error": "We have no test on magnets, and in our tests on 54 other crystals with direct gaps over 1.2 eV, it missed the refractive index measured below the gap by 3% on average."}, "notes": ["HSE06 can open a false gap in a magnetic chalcogenide, pnictide or intermetallic compound of V, Cr, Fe, Co or Ni that is really a metal, or make a real gap far too wide: in one of our tests three times the measured one.", "The onsets share the error of HSE06's gap. In our tests on 44 magnetic insulators of 3d metals, HSE06 missed the measured gap, mostly an edge of absorption, by 0.7 eV on average, and was usually too wide.", "The remaining notes are on the crystal's structure and ground state.", "Nearly all the compounds of Fr from which the hull is built are copies of like elements' compounds, so a missing competing phase is likelier than usual.", "Without a U, the gap in r²SCAN+rVV10 of a compound with moments on an open d shell can be several times too narrow.", "r²SCAN+rVV10 can choose the wrong magnetic order, or give one to a crystal that really has none."], "caution": "Some of these results are doubtful; see the notes after them.", "values": {"refractive_index_at_long_wavelengths": 2.04, "electronic_permittivity": 4.16, "refractive_index_at_589_nm": 2.12, "refractive_index_at_589_nm_by_polarisation": {"along a": 2.06, "along b": 2.06, "along c": 2.25}, "birefringence_at_long_wavelengths": 0.147, "birefringence_at_589_nm": 0.194, "abbe_number": 14, "onset_of_direct_absorption_at_1_per_μm_eV": 3.13, "onset_above_band_gap_eV": 0.01, "onset_of_direct_absorption_at_10_per_μm_eV": 3.19, "direct_absorption_at_589_nm_per_μm": 0, "efficiency_of_an_ideal_solar_cell_0.5_μm_thick_by_direct_absorption_percent": 3.2}, "structure": {"cell": {"a": 7.283, "b": 14.018, "c": 6.312}, "sites": [["Fr", "8j", 0.1664, 0.348, 0], ["Co", "4a", 0, 0, 0.25], ["S", "8j", 0.1636, 0.0883, 0]], "relaxed_in": "r²SCAN+rVV10", "starting_structure": "a guess, made by putting other elements into another crystal's structure, with its cell estimated from like compounds, by learned potentials and a fit to DFT's volumes"}, "ground_state": {"method": "r²SCAN+rVV10", "program": "dft", "energy_above_hull_meV_per_atom": 0, "magnetic_order": "antiferromagnetic"}, "notes_on_the_results": {"notes": ["Every transition is moved up by 1.63 eV, which makes the least direct gap 3.12 eV, as in HSE06. That is also its band gap.", "The transition across r²SCAN+rVV10's least direct gap is weak: its Kane energy 2|p|²/m is 0.13 eV, as a mean over polarisations (0.00 along a, 0.00 along b and 0.40 along c). That is summed over the 2 transitions within about 0.03 eV of the lowest. The first transition at that point whose mean Kane energy is 1 eV or more lies 2.14 eV higher. But absorption is strong just above that gap, so the transition across the least direct gap doesn't describe the edge.", "Some polarisation reaches 1 per μm at 3.12 eV, and at 3.35 eV all of them do, a spread of 0.22 eV. By axis, it is first reached at 3.34 eV along a, 3.35 eV along b and 3.12 eV along c.", "Up to 10 eV, the mean ε₂, smoothed by 0.1 eV, has 5 peaks, of which the lowest in energy and the most prominent are 1.2 at 3.5 eV, 2.7 at 4.1 eV, 3.7 at 5.2 eV and 4.9 at 7.5 eV.", "Sunlight (AM1.5G) offers 1.3 mA/cm² above the band gap of 3.12 eV, of which a film 500 nm thick on a mirror, with no reflection at its front, absorbs 1.2. With only the radiative loss of a perfect absorber with that gap, a film's efficiency would be 3.2%. That is as uncertain as the absorption near the edge.", "The shift exceeds the gap that it corrects, so the strength of the absorption near the edge is uncertain. Where that absorption is strong, the index is uncertain too, even at long wavelengths. In a magnet one shift for all transitions is crude, and those within an ion's own shell, which colour many such crystals, are missing."]}, "run_times": {"this_property": ["HSE06 single point with band energies (20 atoms, 8 k-points, bands at 2 k-points, spin-polarised): 57 s on 32 vCPUs (Intel Xeon).", "r²SCAN+rVV10 single point with independent-particle optics, 2 runs (20 atoms, 64 k-points, spin-polarised): 39 s (1 k-point for the optics, 53 empty bands) and 46 min (131 empty bands, k·p interpolation between the k-points) on 16 vCPUs.", "Together these used 13 vCPU-hours."]}}